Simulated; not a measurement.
{"formula": "CaLaMgTaO6", "space_group": "Pc", "property": "Pockels effect", "method": {"name": "r²SCAN perturbation theory for χ⁽²⁾, the Raman tensors, the Born charges and the vibrations at Γ, in a clamped cell at 0 K and at low optical frequency", "program": "The DFT code, with our own scripts for combining those by Veithen, Gonze and Ghosez's formula", "known_error": "In our tests on ten bulk crystals with gaps over 1.5 eV in r²SCAN, a main entry was typically 16% from the measured one and 0.6 to 1.3 times it, but three or four times off against films of AlN and GaN, and other entries were rougher."}, "notes": ["r is in Voigt's notation, with x along a, y along b and z normal to both. Symmetry gives the entries that aren't listed, and all change sign in the inverted crystal.", "Each largest value is over all polarisations of the light and directions of the field. The field's sense, which isn't given, is the one that makes r positive, and its parts' signs follow that.", "A field E changes the refractive index n by −n³rE/2.", "The electrons' and the ions' parts are given for the six largest entries only.", "The values leave out spin–orbit coupling.", "The remaining notes are on the crystal's structure and ground state.", "In a wide-gap oxide of Ti, V, Nb, Ta, Mo or W, the gap in r²SCAN is typically 0 to 15% below the measured edge of absorption, by our tests."], "values": {"largest_r_pm_per_V": 3.87, "largest_n3r_pm_per_V": 32.5, "largest_n3r_over_the_permittivity_along_the_field_pm_per_V": 1.38, "of_the_largest_r": {"light_polarised": "at θ = 51° from z and φ = 100° from x", "field": "at θ = 56° from z and φ = 92° from x", "electrons_part_pm_per_V": 0.69, "ions_part_pm_per_V": 3.18, "clamped_permittivity_along_the_field": 23.6, "vibrations_that_give_most": [{"frequency_cm-1": 153, "part_pm_per_V": 1.22, "kinetic_energy": "53% on La, 18% on O, 17% on Ta and 11% on Ca"}, {"frequency_cm-1": 146, "part_pm_per_V": 0.61, "kinetic_energy": "63% on La, 19% on Ta and 14% on O"}]}, "r_pm_per_V": {"r42": -3.13, "r23": -2.86, "r51": 2.45, "r13": 2.37, "r11": -1.19, "r31": 1.19, "r33": -1.1, "r62": 0.96, "r53": 0.47, "r21": 0.18}, "electrons_parts_pm_per_V": {"r42": -0.54, "r23": -0.54, "r51": 0.42, "r13": 0.41, "r11": -0.16, "r31": 0.13}, "ions_parts_pm_per_V": {"r42": -2.59, "r23": -2.32, "r51": 2.02, "r13": 1.96, "r11": -1.03, "r31": 1.06}, "refractive_indices_for_light_polarised": {"at θ = 22° from z and φ = 180° from x": 2.027, "along b": 2.036, "at θ = 68° from z and φ = 0° from x": 2.054}}, "structure": {"cell": {"a": 5.54, "b": 5.644, "c": 9.63, "beta": 125.04}, "sites": [["Ca", "2a", 0, 0.2026, 0], ["La", "2a", 0.4777, 0.2885, 0.4974], ["Mg", "2a", 0.2373, 0.2501, 0.7493], ["Ta", "2a", 0.7358, 0.2481, 0.2473], ["O", "2a", 0.0648, 0.0441, 0.2923], ["O", "2a", 0.4036, 0.4478, 0.2035], ["O", "2a", 0.4879, 0.0357, 0.7024], ["O", "2a", 0.5854, 0.2736, 0.0053], ["O", "2a", 0.8976, 0.2211, 0.4927], ["O", "2a", 0.9841, 0.465, 0.7983]], "relaxed_in": "r²SCAN", "starting_structure": "a calculated one from the Materials Project"}, "ground_state": {"method": "r²SCAN", "program": "dft", "energy_above_hull_meV_per_atom": 0, "magnetic_order": "none"}, "notes_on_the_results": {"notes": ["The electrons' response keeps r²SCAN's own gap, which is about 4.7 eV on its k-mesh, though a mesh can miss the band edges. The cell is clamped, as above its acoustic resonances, so the part that a piezoelectric strain adds is left out.", "The product n³r is largest for about the same light and field as r.", "The ratio of n³r to the clamped permittivity along the field is largest for about the same light and field as r."]}, "run_times": {"this_property": ["r²SCAN DFPT Raman tensors and χ⁽²⁾ with their ground state (20 atoms, 18 k-points, 32-point k-mesh for the density and further k-points of its own for the field's response): 87 s on 16 vCPUs (AMD EPYC).", "r²SCAN DFPT Γ-point phonons, permittivity and Born charges with their ground state (20 atoms, 36 k-points, further k-points of its own for the field's response): 63 s on 16 vCPUs (AMD EPYC).", "Together these used 40 vCPU-minutes."]}}